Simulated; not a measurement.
{"formula": "HfB2O5", "space_group": "P2_1/c", "property": "infrared spectrum", "method": {"name": "r²SCAN, from the harmonic vibrations at Γ and the Born charges", "program": "dft", "known_error": "In our tests of r²SCAN on 200 measured infrared and Raman lines of 41 crystals, half of the frequencies were within 1.6% and nine in ten within 7%, soft ones worst, but no intensity was compared with a measurement."}, "notes": ["By symmetry, the optical modes are 24Ag + 24Bg, seen in Raman spectra alone; and 23Au + 22Bu, seen in infrared spectra alone.", "Only a few kinds of bond are examined in naming a mode's motion, so it may also stretch others.", "The lines are at their harmonic, transverse frequencies. Stability away from Γ wasn't calculated. Intensities are areas, averaged over directions and for a mole of the formula as it's written. A relative one has the largest as 100, and is null where symmetry forbids the line. Brackets give the direction of the field that is absorbed. Only the main shares of the kinetic energy are given.", "The values leave out spin–orbit coupling.", "The remaining notes are on the crystal's structure and ground state.", "The gap in r²SCAN is typically 20 to 30% too narrow, by our tests."], "caution": "Some of these results are doubtful; see the notes after them.", "structure": {"cell": {"a": 4.384, "b": 6.906, "c": 8.97, "beta": 90.72}, "sites": [["Hf", "4e", 0.0012, 0.1123, 0.1707], ["B", "4e", 0.4643, 0.0869, 0.6664], ["B", "4e", 0.4727, 0.7293, 0.5764], ["O", "4e", 0.2132, 0.5903, 0.8206], ["O", "4e", 0.2315, 0.5971, 0.532], ["O", "4e", 0.3051, 0.1551, 0.8082], ["O", "4e", 0.3294, 0.6047, 0.1503], ["O", "4e", 0.3471, 0.2217, 0.5547]], "relaxed_in": "r²SCAN", "starting_structure": "a calculated one from the Materials Project"}, "values": {"infrared_active_lines": 45, "strongest_line_cm-1": 1121, "its_intensity_km_per_mol": 1193, "total_intensity_km_per_mol": 8304, "highest_polar_longitudinal_frequency_cm-1": 1314, "lines": [{"frequency_cm-1": 114, "symmetry": "Ag", "relative_intensity": null, "raman_active": true, "kinetic_energy": "Hf 91%"}, {"frequency_cm-1": 118, "symmetry": "Au (∥ b)", "relative_intensity": 0, "raman_active": false, "kinetic_energy": "Hf 92%"}, {"frequency_cm-1": 121, "symmetry": "Ag", "relative_intensity": null, "raman_active": true, "kinetic_energy": "Hf 96%"}, {"frequency_cm-1": 124, "symmetry": "Bg", "relative_intensity": null, "raman_active": true, "kinetic_energy": "Hf 91%"}, {"frequency_cm-1": 149, "symmetry": "Au (∥ b)", "relative_intensity": 0, "raman_active": false, "kinetic_energy": "Hf 94%"}, {"frequency_cm-1": 160, "symmetry": "Bu (⊥ b)", "relative_intensity": 3, "raman_active": false, "kinetic_energy": "Hf 74%, O 20%"}, {"frequency_cm-1": 174, "symmetry": "Ag", "relative_intensity": null, "raman_active": true, "kinetic_energy": "Hf 89%"}, {"frequency_cm-1": 179, "symmetry": "Bg", "relative_intensity": null, "raman_active": true, "kinetic_energy": "Hf 89%"}, {"frequency_cm-1": 191, "symmetry": "Bg", "relative_intensity": null, "raman_active": true, "kinetic_energy": "Hf 91%"}, {"frequency_cm-1": 228, "symmetry": "Ag", "relative_intensity": null, "raman_active": true, "kinetic_energy": "O 82%"}, {"frequency_cm-1": 233, "symmetry": "Bg", "relative_intensity": null, "raman_active": true, "kinetic_energy": "O 86%"}, {"frequency_cm-1": 238, "symmetry": "Bu (⊥ b)", "relative_intensity": 18, "raman_active": false, "kinetic_energy": "O 62%, Hf 31%"}, {"frequency_cm-1": 241, "symmetry": "Au (∥ b)", "relative_intensity": 27, "raman_active": false, "kinetic_energy": "O 49%, Hf 38%"}, {"frequency_cm-1": 260, "symmetry": "Bu (⊥ b)", "relative_intensity": 29, "raman_active": false, "kinetic_energy": "O 48%, Hf 38%"}, {"frequency_cm-1": 275, "symmetry": "Au (∥ b)", "relative_intensity": 0, "raman_active": false, "kinetic_energy": "O 89%"}, {"frequency_cm-1": 287, "symmetry": "Bg", "relative_intensity": null, "raman_active": true, "kinetic_energy": "O 87%"}, {"frequency_cm-1": 293, "symmetry": "Bu (⊥ b)", "relative_intensity": 0, "raman_active": false, "kinetic_energy": "O 82%"}, {"frequency_cm-1": 303, "symmetry": "Ag", "relative_intensity": null, "raman_active": true, "kinetic_energy": "O 77%, B 16%"}, {"frequency_cm-1": 304, "symmetry": "Bg", "relative_intensity": null, "raman_active": true, "kinetic_energy": "O 83%"}, {"frequency_cm-1": 306, "symmetry": "Bu (⊥ b)", "relative_intensity": 20, "raman_active": false, "kinetic_energy": "O 81%"}, {"frequency_cm-1": 310, "symmetry": "Ag", "relative_intensity": null, "raman_active": true, "kinetic_energy": "O 83%, B 17%"}, {"frequency_cm-1": 326, "symmetry": "Ag", "relative_intensity": null, "raman_active": true, "kinetic_energy": "O 92%"}, {"frequency_cm-1": 330, "symmetry": "Au (∥ b)", "relative_intensity": 2, "raman_active": false, "kinetic_energy": "O 92%"}, {"frequency_cm-1": 344, "symmetry": "Au (∥ b)", "relative_intensity": 1, "raman_active": false, "kinetic_energy": "O 90%"}, {"frequency_cm-1": 351, "symmetry": "Ag", "relative_intensity": null, "raman_active": true, "kinetic_energy": "O 84%"}, {"frequency_cm-1": 371, "symmetry": "Au (∥ b)", "relative_intensity": 0, "raman_active": false, "kinetic_energy": "O 85%"}, {"frequency_cm-1": 391, "symmetry": "Bg", "relative_intensity": null, "raman_active": true, "kinetic_energy": "O 89%"}, {"frequency_cm-1": 396, "symmetry": "Bu (⊥ b)", "relative_intensity": 2, "raman_active": false, "kinetic_energy": "O 95%"}, {"frequency_cm-1": 404, "symmetry": "Au (∥ b)", "relative_intensity": 0, "raman_active": false, "kinetic_energy": "O 93%"}, {"frequency_cm-1": 426, "symmetry": "Ag", "relative_intensity": null, "raman_active": true, "kinetic_energy": "O 95%"}, {"frequency_cm-1": 426, "symmetry": "Bu (⊥ b)", "relative_intensity": 4, "raman_active": false, "kinetic_energy": "O 97%"}, {"frequency_cm-1": 430, "symmetry": "Bg", "relative_intensity": null, "raman_active": true, "kinetic_energy": "O 90%"}, {"frequency_cm-1": 449, "symmetry": "Ag", "relative_intensity": null, "raman_active": true, "kinetic_energy": "O 92%"}, {"frequency_cm-1": 461, "symmetry": "Bg", "relative_intensity": null, "raman_active": true, "kinetic_energy": "O 80%, B 19%"}, {"frequency_cm-1": 463, "symmetry": "Bu (⊥ b)", "relative_intensity": 2, "raman_active": false, "kinetic_energy": "O 95%"}, {"frequency_cm-1": 465, "symmetry": "Au (∥ b)", "relative_intensity": 2, "raman_active": false, "kinetic_energy": "O 96%"}, {"frequency_cm-1": 480, "symmetry": "Ag", "relative_intensity": null, "raman_active": true, "kinetic_energy": "O 87%"}, {"frequency_cm-1": 485, "symmetry": "Bg", "relative_intensity": null, "raman_active": true, "kinetic_energy": "O 82%, B 17%"}, {"frequency_cm-1": 499, "symmetry": "Au (∥ b)", "relative_intensity": 0, "raman_active": false, "kinetic_energy": "O 84%, B 16%"}, {"frequency_cm-1": 518, "symmetry": "Bg", "relative_intensity": null, "raman_active": true, "kinetic_energy": "O 87%"}, {"frequency_cm-1": 529, "symmetry": "Ag", "relative_intensity": null, "raman_active": true, "kinetic_energy": "O 85%, B 15%"}, {"frequency_cm-1": 535, "symmetry": "Bg", "relative_intensity": null, "raman_active": true, "kinetic_energy": "O 85%"}, {"frequency_cm-1": 546, "symmetry": "Au (∥ b)", "relative_intensity": 0, "raman_active": false, "kinetic_energy": "O 80%, B 19%"}, {"frequency_cm-1": 558, "symmetry": "Bu (⊥ b)", "relative_intensity": 8, "raman_active": false, "kinetic_energy": "O 81%, B 17%"}, {"frequency_cm-1": 580, "symmetry": "Ag", "relative_intensity": null, "raman_active": true, "kinetic_energy": "O 91%"}, {"frequency_cm-1": 580, "symmetry": "Bu (⊥ b)", "relative_intensity": 1, "raman_active": false, "kinetic_energy": "O 82%, B 18%"}, {"frequency_cm-1": 592, "symmetry": "Bg", "relative_intensity": null, "raman_active": true, "kinetic_energy": "O 72%, B 27%"}, {"frequency_cm-1": 613, "symmetry": "Bu (⊥ b)", "relative_intensity": 14, "raman_active": false, "kinetic_energy": "O 86%"}, {"frequency_cm-1": 626, "symmetry": "Au (∥ b)", "relative_intensity": 17, "raman_active": false, "kinetic_energy": "O 86%"}, {"frequency_cm-1": 646, "symmetry": "Ag", "relative_intensity": null, "raman_active": true, "kinetic_energy": "O 88%"}, {"frequency_cm-1": 654, "symmetry": "Bu (⊥ b)", "relative_intensity": 16, "raman_active": false, "kinetic_energy": "O 83%, B 17%"}, {"frequency_cm-1": 661, "symmetry": "Bg", "relative_intensity": null, "raman_active": true, "kinetic_energy": "O 95%"}, {"frequency_cm-1": 661, "symmetry": "Bu (⊥ b)", "relative_intensity": 2, "raman_active": false, "kinetic_energy": "O 73%, B 26%"}, {"frequency_cm-1": 673, "symmetry": "Au (∥ b)", "relative_intensity": 0, "raman_active": false, "kinetic_energy": "O 91%"}, {"frequency_cm-1": 680, "symmetry": "Au (∥ b)", "relative_intensity": 1, "raman_active": false, "kinetic_energy": "O 88%"}, {"frequency_cm-1": 701, "symmetry": "Bu (⊥ b)", "relative_intensity": 2, "raman_active": false, "kinetic_energy": "O 91%"}, {"frequency_cm-1": 705, "symmetry": "Ag", "relative_intensity": null, "raman_active": true, "kinetic_energy": "O 75%, B 24%"}, {"frequency_cm-1": 711, "symmetry": "Bg", "relative_intensity": null, "raman_active": true, "kinetic_energy": "O 77%, B 23%"}, {"frequency_cm-1": 728, "symmetry": "Bg", "relative_intensity": null, "raman_active": true, "kinetic_energy": "O 74%, B 25%"}, {"frequency_cm-1": 742, "symmetry": "Ag", "relative_intensity": null, "raman_active": true, "kinetic_energy": "O 75%, B 25%"}, {"frequency_cm-1": 754, "symmetry": "Au (∥ b)", "relative_intensity": 0, "raman_active": false, "kinetic_energy": "O 84%, B 16%"}, {"frequency_cm-1": 776, "symmetry": "Ag", "relative_intensity": null, "raman_active": true, "kinetic_energy": "O 57%, B 43%", "motion": "stretches B–O"}, {"frequency_cm-1": 800, "symmetry": "Bg", "relative_intensity": null, "raman_active": true, "kinetic_energy": "O 73%, B 27%"}, {"frequency_cm-1": 802, "symmetry": "Au (∥ b)", "relative_intensity": 17, "raman_active": false, "kinetic_energy": "O 58%, B 42%", "motion": "stretches B–O"}, {"frequency_cm-1": 806, "symmetry": "Bu (⊥ b)", "relative_intensity": 87, "raman_active": false, "kinetic_energy": "O 56%, B 44%", "motion": "stretches B–O"}, {"frequency_cm-1": 827, "symmetry": "Bg", "relative_intensity": null, "raman_active": true, "kinetic_energy": "O 84%, B 16%"}, {"frequency_cm-1": 827, "symmetry": "Bu (⊥ b)", "relative_intensity": 13, "raman_active": false, "kinetic_energy": "O 74%, B 25%"}, {"frequency_cm-1": 829, "symmetry": "Au (∥ b)", "relative_intensity": 59, "raman_active": false, "kinetic_energy": "O 66%, B 34%", "motion": "stretches B–O"}, {"frequency_cm-1": 842, "symmetry": "Ag", "relative_intensity": null, "raman_active": true, "kinetic_energy": "O 81%, B 19%"}, {"frequency_cm-1": 877, "symmetry": "Au (∥ b)", "relative_intensity": 2, "raman_active": false, "kinetic_energy": "O 68%, B 32%", "motion": "stretches B–O"}, {"frequency_cm-1": 881, "symmetry": "Bu (⊥ b)", "relative_intensity": 2, "raman_active": false, "kinetic_energy": "O 71%, B 29%"}, {"frequency_cm-1": 920, "symmetry": "Au (∥ b)", "relative_intensity": 0, "raman_active": false, "kinetic_energy": "B 81%, O 19%", "motion": "stretches B–O"}, {"frequency_cm-1": 922, "symmetry": "Bg", "relative_intensity": null, "raman_active": true, "kinetic_energy": "B 60%, O 39%", "motion": "stretches B–O"}, {"frequency_cm-1": 937, "symmetry": "Ag", "relative_intensity": null, "raman_active": true, "kinetic_energy": "B 65%, O 35%", "motion": "stretches B–O"}, {"frequency_cm-1": 944, "symmetry": "Bu (⊥ b)", "relative_intensity": 31, "raman_active": false, "kinetic_energy": "B 75%, O 25%", "motion": "stretches B–O"}, {"frequency_cm-1": 957, "symmetry": "Ag", "relative_intensity": null, "raman_active": true, "kinetic_energy": "O 52%, B 48%", "motion": "stretches B–O"}, {"frequency_cm-1": 960, "symmetry": "Au (∥ b)", "relative_intensity": 53, "raman_active": false, "kinetic_energy": "B 69%, O 31%", "motion": "stretches B–O"}, {"frequency_cm-1": 961, "symmetry": "Bg", "relative_intensity": null, "raman_active": true, "kinetic_energy": "O 50%, B 50%", "motion": "stretches B–O"}, {"frequency_cm-1": 993, "symmetry": "Bu (⊥ b)", "relative_intensity": 27, "raman_active": false, "kinetic_energy": "B 76%, O 24%", "motion": "stretches B–O"}, {"frequency_cm-1": 1002, "symmetry": "Ag", "relative_intensity": null, "raman_active": true, "kinetic_energy": "O 50%, B 50%", "motion": "stretches B–O"}, {"frequency_cm-1": 1033, "symmetry": "Bg", "relative_intensity": null, "raman_active": true, "kinetic_energy": "B 62%, O 38%", "motion": "stretches B–O"}, {"frequency_cm-1": 1038, "symmetry": "Bu (⊥ b)", "relative_intensity": 33, "raman_active": false, "kinetic_energy": "O 64%, B 36%", "motion": "stretches B–O"}, {"frequency_cm-1": 1040, "symmetry": "Ag", "relative_intensity": null, "raman_active": true, "kinetic_energy": "B 65%, O 35%", "motion": "stretches B–O"}, {"frequency_cm-1": 1049, "symmetry": "Ag", "relative_intensity": null, "raman_active": true, "kinetic_energy": "B 63%, O 36%", "motion": "stretches B–O"}, {"frequency_cm-1": 1060, "symmetry": "Bg", "relative_intensity": null, "raman_active": true, "kinetic_energy": "B 62%, O 38%", "motion": "stretches B–O"}, {"frequency_cm-1": 1084, "symmetry": "Au (∥ b)", "relative_intensity": 3, "raman_active": false, "kinetic_energy": "B 74%, O 26%", "motion": "stretches B–O"}, {"frequency_cm-1": 1098, "symmetry": "Ag", "relative_intensity": null, "raman_active": true, "kinetic_energy": "B 72%, O 28%", "motion": "stretches B–O"}, {"frequency_cm-1": 1099, "symmetry": "Au (∥ b)", "relative_intensity": 30, "raman_active": false, "kinetic_energy": "B 59%, O 41%", "motion": "stretches B–O"}, {"frequency_cm-1": 1116, "symmetry": "Bg", "relative_intensity": null, "raman_active": true, "kinetic_energy": "B 63%, O 37%", "motion": "stretches B–O"}, {"frequency_cm-1": 1121, "symmetry": "Bu (⊥ b)", "relative_intensity": 100, "raman_active": false, "kinetic_energy": "B 75%, O 24%", "motion": "stretches B–O"}, {"frequency_cm-1": 1121, "symmetry": "Bg", "relative_intensity": null, "raman_active": true, "kinetic_energy": "B 73%, O 27%", "motion": "stretches B–O"}, {"frequency_cm-1": 1129, "symmetry": "Bu (⊥ b)", "relative_intensity": 62, "raman_active": false, "kinetic_energy": "B 71%, O 29%", "motion": "stretches B–O"}, {"frequency_cm-1": 1152, "symmetry": "Au (∥ b)", "relative_intensity": 0, "raman_active": false, "kinetic_energy": "B 57%, O 43%", "motion": "stretches B–O"}]}, "ground_state": {"method": "r²SCAN", "program": "dft", "energy_above_hull_meV_per_atom": 0, "magnetic_order": "none"}, "notes_on_the_results": {"notes": ["The second strongest line, at 806 cm⁻¹, is 87% as strong as the strongest, so a small error could make them change places.", "The Born charges, as means over directions and each element's atoms, are 4.86 for Hf, 2.63 for B and −2.02 for O. A line's dipole needn't follow from the mean Born charges, since their principal values run from 2.05 to 3.19 for B and from −2.82 to −1.08 for O."]}, "run_times": {"this_property": ["r²SCAN DFPT Γ-point phonons, permittivity and Born charges with their ground state (32 atoms, 36 k-points, further k-points of its own for the field's response): 97 s on 16 vCPUs (AMD EPYC)."]}}